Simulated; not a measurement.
{"title": "A matched pair for the selective deposition of Ru: Ru(EtCp)₂, with CF₃COOH as the inhibitor, on Ru(0001) and on Si₃N₄", "precursor": "Ru(EtCp)₂ [bis(ethylcyclopentadienyl)ruthenium]", "inhibitor": "CF₃COOH [trifluoroacetic acid]", "co-reactant": "H₂ [hydrogen]", "series": ["Selective deposition: Ru(EtCp)₂ [bis(ethylcyclopentadienyl)ruthenium], after each inhibitor, on two surfaces. The first is bare Ru(0001), and the second is amorphous Si₃N₄ with 4.3 NH₂ and 4.3 NH per nm²"], "method": "Plane-wave PAW DFT, on periodic slabs. Learned potentials quenched any glass and proposed the poses and paths, and r²SCAN+rVV10 refined the lowest, so it gives the structures, bond lengths and charges. The other functionals' energies are single points on those structures, with hybrids only where the slab has a gap. A lower pose or path may exist, and only a few sorts of first reaction were searched. On a layer those were up to three sorts at what is left of the surface, and one attack on the inhibitor.", "known_errors": "Such calculations failed our test of whether they predict a measured selectivity. A kinetic rule, which we fixed beforehand, turned their energies into a call of growth on one surface, on the other, or with no selectivity. It was right for 22 of 50 published cases (44%), where always saying “no selectivity” is right for 25. Of the 25 selective cases it got 6 and had 3 backwards, and it called 9 of the other 25 selective. Where all the functionals agreed it was right for 19 of 38. On 24 further cases it got 11, as does that same guess. This tests the slabs, the energies and that rule together, and says nothing of any one energy's accuracy. The simpler comparisons of rates that are given here weren't tested themselves, and neither they nor the methods' agreement should be read as a forecast of whether or where a film grows. Each surface is one small, ideal patch, which is taken to stay as it is. A rate is that of the most reactive site that was found, however scarce, so a face with few such sites can seem as reactive as one with many. Steps, grain boundaries, dirt, later reactions, the precursor's decomposition in the gas and the growth of nuclei are left out, so a ratio of first steps' rates isn't a film's selectivity. This method's transition states missed our check against measurements: r²SCAN+rVV10 put 18 of 19, mostly of small molecules on silicon and metals, lower against the gas than experiments do, and was off by 0.38 eV on average (76% of their mean size, or 3.7 decades in a rate at 250 °C), and rev-vdW-DF2 by 0.30 eV (59%). A second check judged r²SCAN+rVV10's mean errors by pass marks that we fixed beforehand. Its measurements are mostly of small molecules, and its desorptions mostly of weakly bound ones, near 200 K. The 55 free-energy barriers to desorption from metals were 22% off, mostly too high, which passes, but is no better than guessing one value for all (rev-vdW-DF2 was 30% off, mostly too low, and misses). Without Au and Ag r²SCAN+rVV10's error is 32%, which would miss. The 31 on bare oxides and graphite were 18% off, which passes (rev-vdW-DF2 was 29% off, and misses). The 20 prefactors of desorption were 1.5 decades off, mostly too high, which only just passes, but is no better than guessing one value for all. The 16 free-energy barriers to a first reaction on metals were 26% off, mostly too low, which misses (rev-vdW-DF2 was 26% off, mostly too low, and misses). The 14 free-energy barriers to a layer's decomposition on metals were 51% off, mostly too high, which misses, and is no better than guessing one value for all (rev-vdW-DF2 was 50% off, and misses). The worst was four times too high, in a perfect layer that left its fragments no free site, and 3 more layers gave no value. The 10 chances that a precursor reacts at a collision were 4.2 decades off, too high in 8, which misses, and is no better than guessing one value for all (rev-vdW-DF2 was 4.0 decades off, too high in 8, and misses). About half of those references are our estimates from the dose that saturates a face, whereas the calculation is for its best site. The 12 chances that H₂ or CH₄ reacts at a collision with a metal were 1.6 decades off, too high in 12, which passes (rev-vdW-DF2 was 1.0 decades off, too high in 10, and passes). The 43 full layers' densities were 27% off, which misses. On metals the outcome was right for 42 of 43 molecules that react on heating, and 18 of 27 that leave whole, which misses. Another 5 of its slowest cases hadn't ended. No rate was checked for a precursor of Mo, Ru or Hf, on a native oxide, or for any precursor on a layer. The Si₃N₄ slab isn't in its lowest form. The values here count from the slab as it was prepared, unless they say otherwise.", "definitions": "Energies are electronic ones, in eV, with no zero-point term. A binding energy, a top and a reaction energy count from the surface and the molecule apart, and are negative where they lie lower. A reaction's top is its highest saddle, or what stands in for one, and its products may lie higher still. Its barrier is that top above the whole molecule's bound state, as it's given. No barrier was searched between that state and the gas or a path's start, so the desorption barrier is taken as the binding's size. A reaction's values are those of the site where its path was followed, and its product may lie lower at another. A table of the fastest reaction's rates takes each method's own fastest at each temperature. But on a layer each reaction's way in from the gas was followed too, and gives the top where it's the harder step. A layer's loss counts from the intact layer, with any co-reactant apart. It's that of one of the better-held molecules, so a weaker one may go sooner, and the last ones later. A method that has no value for it is given r²SCAN+rVV10's in the fates. Those and the uptakes are a freshly dosed layer's, before any co-reactant. A star marks what is bound to the surface, and ·H a molecule or ligand that has taken up a hydrogen.", "rates": {"about": "Rates are by transition-state theory, from each named method's energies on r²SCAN+rVV10's structures, with a value for each temperature. The spread is the range of the methods' logarithms. rev-vdW-DF2 and optB88-vdW are close kin, so their agreement shows little. Gases are ideal, with their translation, rigid rotation, symmetry number and spin. Calculated vibrations are r²SCAN+rVV10's harmonic ones, of the whole molecule and of the surface's light atoms that it engages. A small imaginary one counts as real, and any under 50 cm⁻¹ is raised to that. Estimated vibrations come from a rule of ours, which turns a gas's rigid motions into soft vibrations and is fitted to calculated ones, so their prefactors are only typical ones. On 919 calculated states, most of them outside that fit, it misses the free energy's thermal part by 12% on average (about 13-fold in a rate at 280 °C), and by far more with bulky ligands, so it's shifted to match a like calculated state where there is one. For a bulky precursor that is bonded or reacting on an insulator's layer, that shift instead comes from fits of ours to how tightly its structure is held, made on about 4,000 calculated states. With each face left out in turn, they miss those states' thermal part by 5% on average (about threefold in a rate at 250 °C). They're less sure in the most crowded states, and at a top that is no saddle. On a conductor's layer the same fits are used, and are less sure, since they were made on insulators. They're corrected there by half of their mean miss on the clean face, for that precursor or else for others. Every site is taken to cover 0.2 nm², to match the calculated one, to ignore its neighbours and to trap each molecule that strikes it while it's empty. Desorption follows from that by detailed balance. “At once” marks a constant over kT/h, about 10¹³ s⁻¹, where this theory fails and no spread is given. A reaction's rate is how fast an unreacted site is converted for good, if that were its only reaction. A product can fall back until its by-product leaves, or until a further step uses it up, which is assumed to take a second. Only the time that a site spends unreacted is counted, so a rate can exceed that step's. A reaction with no barrier, whose product lies below the bound molecule, is taken straight from the gas, with no wait as that molecule, so its rate is an upper limit. A layer's group that leaves as a molecule counts as lost only once it's in the gas. An H atom that splits off an arriving molecule on a metal is assumed not to return. The rate includes the wait for a molecule, so it can't exceed the collisions, and methods that all reach that limit may still differ on the barrier. Tunnelling, other conformers and a weakly bound molecule's free gliding are left out, so the spread isn't the whole error. These are single steps on an ideal face, and not rates of growth.", "celsius": [150, 250, 350], "pressures_Pa": {"precursor": 10, "inhibitor": 100, "co-reactant": 100}}, "surfaces": {"Ru(0001)": {"is": "bare Ru(0001)", "work_function_eV": {"r²SCAN+rVV10": 5.15}}, "Si₃N₄": {"is": "amorphous Si₃N₄ with 4.3 NH₂ and 4.3 NH per nm²", "note": "This is one patch of 1.2 nm² of one glass, whose sites differ from each other and from other patches'. Its top has tetrahedra that share an edge, which may be unusually reactive.", "slab's_band_edges_from_the_vacuum_eV": {"r²SCAN+rVV10": {"highest_filled": -4.53, "lowest_empty": -0.76}, "HSE06-D3(BJ)": {"highest_filled": -5.15, "lowest_empty": -0.75}}}}, "precursor_on_the_clean_surfaces": {"Ru(0001)": {"cell": "1.01 nm², 64 atoms before the gas, 3×3 k-points and 510 eV", "doubts": ["Some of these results are doubtful; see the notes after them."], "whole_molecule": {"held_by": "3 bonds between its Ru and the face's Ru and 5 bonds between its C and the face's Ru", "shortest_distances_Å": {"its Ru to the face's Ru": 2.56, "its C to the face's Ru": 2.14}, "its_most_stretched_bond": "Ru–C, by 114%", "bader_charge_of_the_bound_molecule_e": -0.38, "binding_energy_eV": {"r²SCAN+rVV10": -3.15, "rev-vdW-DF2": -2.7, "optB88-vdW": -2.62, "spread": "0.53 eV (17%)"}, "vibrations": "calculated", "desorption": {"log10_prefactor_per_second_at_250_C": 18.1, "log10_rate_constant_per_second": {"r²SCAN+rVV10": [-20.3, -13.0, -8.0], "rev-vdW-DF2": [-15.0, -8.6, -4.3], "optB88-vdW": [-14.0, -7.9, -3.7], "spread": [6.3, 5.1, 4.3]}}}, "fastest_reaction_by_r²SCAN+rVV10_at_250_C": {"equation": "Ru(EtCp)₂ → C₁₄H₁₇Ru* + H*, by C–H scission", "doubts": ["Its top is the highest structure on the lowest way through all that DFT's search calculated, and may be no true saddle.", "Some of these results are doubtful; see the notes after them."], "sort": "scission of one of its C–H bonds", "lengths_at_its_top_Å": {"C–H, parting": 1.44}, "bader_charge_of_the_gas's_atoms_at_its_end_e": -0.59, "reaction_energy_eV": {"r²SCAN+rVV10": -3.94, "rev-vdW-DF2": -3.44, "optB88-vdW": -3.31, "spread": "0.63 eV (16%)"}, "vibrations": "calculated", "log10_prefactor_per_second_at_250_C": 13.0, "notes_on_the_results": {"doubts": ["An approximate top stands in for its transition state, so its rate is rough.", "On its path the molecule comes near its periodic image, so the values include that contact."]}}, "other_reactions": [{"equation": "Ru(EtCp)₂ → Ru(EtCp)* + EtCp*", "no_result": "DFT followed it, but its top, its product or its rate was unsound, so its values are left out. As calculated it wasn't clearly faster than those that are given, though it might be."}], "notes_on_the_results": {"doubts": ["The bound molecule comes within 2.3 Å of its periodic image, so its energy includes that contact.", "The bound molecule has a bond far longer than in the gas (Ru–C, by 114%), so it's only loosely called whole. Its binding, and the barriers that count from it, are those of a molecule that has already opened or partly come apart."]}}, "Si₃N₄": {"cell": "1.16 nm², 105 atoms before the gas, 1×1 k-points and 510 eV", "doubts": ["Some of these results are doubtful; see the notes after them."], "whole_molecule": {"held_by": "no bond or hydrogen bond, going by distances", "shortest_distances_Å": {"its H to the face's Si": 2.65}, "bader_charge_of_the_bound_molecule_e": -0.01, "binding_energy_eV": {"r²SCAN+rVV10": -0.91, "rev-vdW-DF2": -0.8, "optB88-vdW": -1.08, "HSE06-D3(BJ)": -1.05, "ωB97M-V": -1.04, "spread": "0.28 eV (31%)"}, "vibrations": "calculated", "desorption": {"log10_prefactor_per_second_at_250_C": 17.6, "log10_rate_constant_per_second": {"r²SCAN+rVV10": [8.0, 9.8, 11.0], "rev-vdW-DF2": [9.3, 10.9, 12.0], "optB88-vdW": [6.0, 8.2, 9.7], "HSE06-D3(BJ)": [6.3, 8.5, 9.9], "ωB97M-V": [6.5, 8.6, 10.0], "spread": [3.3, 2.7, 2.3]}}}, "fastest_reaction_by_r²SCAN+rVV10_at_250_C": {"equation": "N–H* + Ru(EtCp)₂ → N–Ru(EtCp)* + EtCpH", "doubts": ["Some of these results are doubtful; see the notes after them."], "sort": "exchange of its EtCp with the face's N–H", "lengths_at_its_top_Å": {"N–H, parting": 1.43, "H–C, forming": 1.29, "Ru–N, forming": 2.11}, "reaction_energy_with_the_by_product_in_the_gas_eV": {"r²SCAN+rVV10": 1.74, "rev-vdW-DF2": 1.67, "optB88-vdW": 1.47, "HSE06-D3(BJ)": 1.69, "ωB97M-V": 1.82, "spread": "0.35 eV (20%)"}, "desorption_barrier_of_the_by_product_eV": {"r²SCAN+rVV10": 0.66, "rev-vdW-DF2": 0.56, "optB88-vdW": 0.74, "HSE06-D3(BJ)": 0.54, "ωB97M-V": 0.48, "spread": "0.26 eV (39%)"}, "vibrations": "calculated", "log10_prefactor_per_second_at_250_C": 12.3, "notes_on_the_results": {"doubts": ["A stretch of its way has no located saddle, and a higher one may lie there.", "A path with a saddle 0.18 eV lower was passed over, for its poorer product or its other stages."]}}, "notes_on_the_results": {"doubts": ["The bound molecule comes within 2.7 Å of its periodic image, so its energy includes that contact."]}}}, "inhibitor_on_the_clean_surfaces": {"Ru(0001)": {"cell": "1.01 nm², 64 atoms before the gas, 3×3 k-points and 570 eV", "whole_molecule": {"held_by": "1 bond between its C and the face's Ru and 2 bonds between its O and the face's Ru", "shortest_distances_Å": {"its C to the face's Ru": 2.12, "its O to the face's Ru": 2.05}, "its_most_stretched_bond": "C–O, by 13%", "bader_charge_of_the_bound_molecule_e": -0.82, "binding_energy_eV": {"r²SCAN+rVV10": -1.41, "rev-vdW-DF2": -1.08, "optB88-vdW": -1.12, "spread": "0.33 eV (23%)"}, "vibrations": "calculated", "desorption": {"log10_prefactor_per_second_at_250_C": 18.3, "log10_rate_constant_per_second": {"r²SCAN+rVV10": [2.0, 5.2, 7.3], "rev-vdW-DF2": [6.0, 8.3, 9.9], "optB88-vdW": [5.5, 7.9, 9.6], "spread": [4.0, 3.1, 2.6]}}}, "fastest_reaction_by_r²SCAN+rVV10_at_250_C": {"equation": "CF₃COOH → O₂CCF₃* + H*", "doubts": ["Some of these results are doubtful; see the notes after them."], "sort": "scission of its O–H bond", "lengths_at_its_top_Å": {"O–H, parting": 1.38}, "bader_charge_of_the_gas's_atoms_at_its_end_e": -0.95, "vibrations": "calculated", "log10_prefactor_per_second_at_250_C": 14.3, "notes_on_the_results": {"doubts": ["Its reaction energy is that of a lower form of the product, to which no way was calculated."]}}}, "Si₃N₄": {"cell": "1.16 nm², 105 atoms before the gas, 1×1 k-points and 570 eV", "whole_molecule": {"held_by": "1 hydrogen bond between its H and the face's N and 2 hydrogen bonds between its O and the face's H", "shortest_distances_Å": {"its H to the face's N": 1.73, "its O to the face's H": 2.28}, "its_most_stretched_bond": "O–H, by 6%", "bader_charge_of_the_bound_molecule_e": -0.11, "binding_energy_eV": {"r²SCAN+rVV10": -0.96, "rev-vdW-DF2": -0.85, "optB88-vdW": -0.99, "HSE06-D3(BJ)": -0.92, "ωB97M-V": -0.92, "spread": "0.14 eV (15%)"}, "vibrations": "calculated", "desorption": {"log10_prefactor_per_second_at_250_C": 17.4, "log10_rate_constant_per_second": {"r²SCAN+rVV10": [6.8, 8.8, 10.2], "rev-vdW-DF2": [8.0, 9.8, 11.0], "optB88-vdW": [6.4, 8.6, 10.0], "HSE06-D3(BJ)": [7.2, 9.2, 10.5], "ωB97M-V": [7.2, 9.2, 10.5], "spread": [1.6, 1.2, 1.0]}}}, "fastest_reaction_by_r²SCAN+rVV10_at_250_C": {"equation": "NH₂* + CF₃COOH → O₂CCF₃* + NH₃", "sort": "condensation of its O–H with the face's N–H group", "lengths_at_its_top_Å": {"O–H, parting": 2.55, "H–N, forming": 1.01, "Si–O, forming": 1.73}, "desorption_barrier_of_the_by_product_eV": {"r²SCAN+rVV10": 0.5, "rev-vdW-DF2": 0.47, "optB88-vdW": 0.53, "HSE06-D3(BJ)": 0.51, "ωB97M-V": 0.49, "spread": "0.06 eV (12%)"}, "vibrations": "calculated", "log10_prefactor_per_second_at_250_C": 12.6}, "other_reactions": [{"equation": "CF₃COOH → C₂O₂F₃* + H*", "notes_on_the_results": {"doubts": ["No barrier was found.", "At 250 °C its product mostly falls back."]}}, {"equation": "CF₃COOH → O₂CCF₃* + H*, opening one of the face's Si–N bonds", "notes_on_the_results": {"doubts": ["At 250 °C its product mostly falls back."]}}]}}, "inhibitor_layers": {"Ru(0001)": {"form": "a layer of C₂O₂F₃ from CF₃COOH, held by O–Ru bonds (CF₃COOH → C₂O₂F₃* + ½ H₂)", "molecules_in_the_cell": 10, "molecules_per_nm2": 6.3, "height_Å": 4.9, "bonds_to_the_face": {"O–Ru": {"for_each_molecule": 2.0, "mean_Å": 2.09}}, "share_of_the_face_hidden_from_above": 0.99, "widest_opening_from_above_Å": 0.3, "widest_opening_with_one_missing_Å": 2.1, "energy_of_adding_the_first_eV": {"r²SCAN+rVV10": -1.59, "rev-vdW-DF2": -1.36, "optB88-vdW": -1.47, "spread": "0.23 eV (14%)"}, "loss_by_heat": {"equation": "C₂F₃O₂* → C₂F₃O* + O*", "doubts": ["An acid's layer on a metal may also decompose by C–F scission, which wasn't searched, and so may go far sooner than this.", "Some of these results are doubtful; see the notes after them."], "reaction_energy_eV": {"r²SCAN+rVV10": 0.89, "rev-vdW-DF2": 0.87, "optB88-vdW": 0.9, "spread": "0.03 eV (3%)"}, "vibrations": "calculated and estimated", "log10_rate_of_crossing_its_top_per_molecule_per_second": {"r²SCAN+rVV10": [-2.6, 0.4, 2.5], "rev-vdW-DF2": [-1.4, 1.4, 3.3], "optB88-vdW": [-2.1, 0.8, 2.8], "spread": [1.2, 1.0, 0.8]}, "notes_on_the_results": {"doubts": ["By r²SCAN+rVV10 at 250 °C its product mostly falls back, so its rate of crossing is an upper limit on its decomposing by this path.", "In C₂F₃O₂* → C₂F₃O* + O* nothing was followed to the gas. Its products lie where the path ended, which may be far above their lowest places. So the molecule may decompose nearly as fast as it crosses that top.", "The layer is crowded, in that its weakest molecule gains 0.7 eV less than a lone one in r²SCAN+rVV10. Any one molecule's loss can relieve that, so a fast loss may only thin the layer."]}}}, "Si₃N₄": {"form": "a layer of C₂O₂F₃ from CF₃COOH, held by O–Si bonds, in place of some of the face's NH₂ (CF₃COOH + NH₂* → C₂O₂F₃* + NH₃)", "molecules_in_the_cell": 4, "molecules_per_nm2": 3.4, "height_Å": 3.2, "bonds_to_the_face": {"O–Si": {"for_each_molecule": 1.0, "mean_Å": 1.7}}, "hydrogen_bonds": {"the face's N–H to its O": {"for_each_molecule": 0.8, "mean_Å": 2.25}}, "share_of_the_face_hidden_from_above": 0.69, "widest_opening_from_above_Å": 2.9, "widest_opening_with_one_missing_Å": 5.1, "face's_protons_left_in_the_cell": {"N–H": 7}, "energy_of_adding_the_first_eV": {"r²SCAN+rVV10": -0.97, "rev-vdW-DF2": -0.9, "optB88-vdW": -1.02, "HSE06-D3(BJ)": -0.91, "ωB97M-V": -0.99, "spread": "0.12 eV (12%)"}, "loss_by_heat": {"equation": "C₂F₃O₂* + H* → CHF₃ + CO₂*", "doubts": ["Some of these results are doubtful; see the notes after them."], "reaction_energy_with_the_by_product_in_the_gas_eV": {"r²SCAN+rVV10": 0.17, "rev-vdW-DF2": 0.04, "optB88-vdW": 0.15, "HSE06-D3(BJ)": 0.0, "ωB97M-V": 0.18, "spread": "0.18 eV (106%)"}, "vibrations": "calculated", "log10_rate_per_molecule_per_second": {"r²SCAN+rVV10": [-20.6, -14.0, -9.6], "rev-vdW-DF2": [-18.1, -12.0, -7.9], "optB88-vdW": [-18.0, -11.9, -7.8], "HSE06-D3(BJ)": [-22.2, -15.3, -10.7], "ωB97M-V": [-22.7, -15.8, -11.0], "spread": [4.7, 3.9, 3.2]}, "notes_on_the_results": {"doubts": ["The layer is crowded, in that its weakest molecule gains 0.5 eV less than a lone one in r²SCAN+rVV10. Any one molecule's loss can relieve that, so a fast loss may only thin the layer."]}}, "loss_by_H₂": {"equation": "C₂F₃O₂* + H₂ → CF₃COOH + H*", "doubts": ["Some of these results are doubtful; see the notes after them."], "reaction_energy_with_the_by_product_in_the_gas_eV": {"r²SCAN+rVV10": 1.17, "rev-vdW-DF2": 0.99, "optB88-vdW": 1.16, "HSE06-D3(BJ)": 0.94, "ωB97M-V": 1.16, "spread": "0.23 eV (20%)"}, "vibrations": "calculated", "log10_rate_per_molecule_per_second": {"r²SCAN+rVV10": [-19.8, -15.3, -12.3], "rev-vdW-DF2": [-18.8, -14.5, -11.7], "optB88-vdW": [-19.3, -15.0, -12.0], "HSE06-D3(BJ)": [-19.6, -15.2, -12.2], "ωB97M-V": [-22.3, -17.4, -14.1], "spread": [3.5, 2.9, 2.4]}, "notes_on_the_results": {"doubts": ["The layer is crowded, in that its weakest molecule gains 0.5 eV less than a lone one in r²SCAN+rVV10. Any one molecule's loss can relieve that, so a fast loss may only thin the layer."]}}}}, "precursor_on_a_full_layer": {"Ru(0001)": {"note": "These take the layer as given, though r²SCAN+rVV10 doesn't show it to stay at 250 or 350 °C.", "cell": "1.57 nm², with 170 atoms in the slab and its layer, 2×2 k-points and a cutoff of 570 eV", "not_searched": ["The clean face's reaction Ru(EtCp)₂ → Ru(EtCp)* + EtCp* wasn't searched here."], "whole_molecule": {"held_by": "no bond or hydrogen bond, going by distances", "shortest_distances_Å": {"its H to an inhibitor's F": 2.36}, "height_of_its_Ru_above_the_undisturbed_layer's_highest_heavy_atom_Å": 3.6, "bader_charge_of_the_bound_molecule_e": 0.37, "binding_energy_eV": {"r²SCAN+rVV10": -0.85, "rev-vdW-DF2": -0.73, "optB88-vdW": -1.08, "spread": "0.35 eV (41%)"}, "vibrations": "estimated", "desorption": {"log10_prefactor_per_second_at_250_C": 18.2, "log10_rate_constant_per_second": {"r²SCAN+rVV10": [9.5, 11.2, 12.3], "rev-vdW-DF2": [10.9, 12.3, "at once"], "optB88-vdW": [6.7, 8.9, 10.4], "spread": [4.2, 3.4, null]}}}}, "Si₃N₄": {"cell": "1.16 nm², with 121 atoms in the slab and its layer, 1×1 k-points and a cutoff of 570 eV", "whole_molecule": {"held_by": "no bond or hydrogen bond, going by distances", "shortest_distances_Å": {"its H to an inhibitor's F": 2.35}, "height_of_its_Ru_above_the_undisturbed_layer's_highest_heavy_atom_Å": 0.6, "bader_charge_of_the_bound_molecule_e": 0.06, "binding_energy_eV": {"r²SCAN+rVV10": -0.79, "rev-vdW-DF2": -0.57, "optB88-vdW": -0.96, "HSE06-D3(BJ)": -0.58, "ωB97M-V": -0.83, "spread": "0.39 eV (49%)"}, "vibrations": "estimated", "desorption": {"log10_prefactor_per_second_at_250_C": 18.2, "log10_rate_constant_per_second": {"r²SCAN+rVV10": [10.2, 11.8, 12.8], "rev-vdW-DF2": [12.7, "at once", "at once"], "optB88-vdW": [8.1, 10.1, 11.4], "HSE06-D3(BJ)": [12.6, "at once", "at once"], "ωB97M-V": [9.7, 11.4, 12.4], "spread": [4.6, null, null]}}}, "fastest_reaction_by_r²SCAN+rVV10_at_250_C": {"equation": "N–H* + Ru(EtCp)₂ → N–Ru(EtCp)* + EtCpH", "sort": "exchange of its EtCp with the face's N–H", "lengths_at_its_top_Å": {"N–H, parting": 1.29, "H–C, forming": 1.43, "Ru–N, forming": 2.3}, "reaction_energy_with_the_by_product_in_the_gas_eV": {"r²SCAN+rVV10": 2.47, "rev-vdW-DF2": 2.55, "optB88-vdW": 2.21, "HSE06-D3(BJ)": 2.98, "ωB97M-V": 2.96, "spread": "0.77 eV (31%)"}, "vibrations": "estimated", "log10_prefactor_per_second_at_250_C": 12.1}}}, "precursor_on_a_layer_with_one_molecule_missing": {"Ru(0001)": {"note": "These take the layer as given, though r²SCAN+rVV10 doesn't show it to stay at 250 or 350 °C.", "cell": "1.57 nm², with 163 atoms in the slab and its layer, 2×2 k-points and a cutoff of 570 eV", "doubts": ["Some of these results are doubtful; see the notes after them."], "not_searched": ["The clean face's reaction Ru(EtCp)₂ → Ru(EtCp)* + EtCp* wasn't searched here."], "whole_molecule": {"held_by": "no bond or hydrogen bond, going by distances", "shortest_distances_Å": {"its H to an inhibitor's F": 2.4}, "height_of_its_Ru_above_the_undisturbed_layer's_highest_heavy_atom_Å": 3.2, "bader_charge_of_the_bound_molecule_e": 0.37, "binding_energy_eV": {"r²SCAN+rVV10": -0.94, "rev-vdW-DF2": -0.84, "optB88-vdW": -1.2, "spread": "0.36 eV (38%)"}, "vibrations": "estimated", "desorption": {"log10_prefactor_per_second_at_250_C": 18.2, "log10_rate_constant_per_second": {"r²SCAN+rVV10": [8.3, 10.2, 11.5], "rev-vdW-DF2": [9.5, 11.2, 12.3], "optB88-vdW": [5.3, 7.8, 9.4], "spread": [4.2, 3.4, 2.9]}}}, "fastest_reaction_by_r²SCAN+rVV10_at_250_C": {"equation": "Ru(EtCp)₂ → C₁₄H₁₇Ru* + H*, by C–H scission", "doubts": ["Some of these results are doubtful; see the notes after them."], "sort": "scission of one of its C–H bonds", "lengths_at_its_top_Å": {"C–H, parting": 1.73}, "reaction_energy_eV": {"r²SCAN+rVV10": 0.16, "rev-vdW-DF2": 0.79, "optB88-vdW": 0.45, "spread": "0.63 eV (394%)"}, "vibrations": "estimated", "log10_prefactor_per_second_at_250_C": 12.2, "notes_on_the_results": {"doubts": ["By r²SCAN+rVV10 at 250 °C its H could return within a second, so its rate holds only if that H is carried off.", "The search moved inhibitors by up to 2.4 Å across the face, and the energies include that. No barrier to those moves was calculated, so the layer may block more than this shows."]}}, "notes_on_the_results": {"doubts": ["The search moved inhibitors by up to 2.1 Å across the face, and the energies include that. No barrier to those moves was calculated, so the layer may block more than this shows."]}}, "Si₃N₄": {"cell": "1.16 nm², with 117 atoms in the slab and its layer, 1×1 k-points and a cutoff of 570 eV", "whole_molecule": {"held_by": "no bond or hydrogen bond, going by distances", "shortest_distances_Å": {"its H to the face's H": 2.16}, "height_of_its_Ru_above_the_undisturbed_layer's_highest_heavy_atom_Å": -0.2, "bader_charge_of_the_bound_molecule_e": 0.06, "binding_energy_eV": {"r²SCAN+rVV10": -0.91, "rev-vdW-DF2": -0.74, "optB88-vdW": -1.12, "HSE06-D3(BJ)": -0.81, "ωB97M-V": -0.98, "spread": "0.38 eV (42%)"}, "vibrations": "estimated", "desorption": {"log10_prefactor_per_second_at_250_C": 18.2, "log10_rate_constant_per_second": {"r²SCAN+rVV10": [8.7, 10.6, 11.8], "rev-vdW-DF2": [10.7, 12.2, "at once"], "optB88-vdW": [6.2, 8.5, 10.0], "HSE06-D3(BJ)": [9.9, 11.5, 12.6], "ωB97M-V": [7.9, 9.9, 11.2], "spread": [4.5, 3.7, null]}}}, "fastest_reaction_by_r²SCAN+rVV10_at_250_C": {"equation": "N–H* + Ru(EtCp)₂ → N–Ru(EtCp)* + EtCpH", "sort": "exchange of its EtCp with the face's N–H", "lengths_at_its_top_Å": {"N–H, parting": 1.34, "H–C, forming": 1.33, "Ru–N, forming": 2.19}, "reaction_energy_with_the_by_product_in_the_gas_eV": {"r²SCAN+rVV10": 2.47, "rev-vdW-DF2": 2.46, "optB88-vdW": 2.13, "HSE06-D3(BJ)": 2.61, "ωB97M-V": 2.55, "spread": "0.48 eV (19%)"}, "desorption_barrier_of_the_by_product_eV": {"r²SCAN+rVV10": 1.05, "rev-vdW-DF2": 0.92, "optB88-vdW": 1.02, "HSE06-D3(BJ)": 0.84, "ωB97M-V": 0.99, "spread": "0.21 eV (20%)"}, "vibrations": "estimated", "log10_prefactor_per_second_at_250_C": 12.0}}}, "comparison": {"about": "These are calculated steps on ideal slabs, and no forecast of whether or where a film grows, even where the methods agree. A rule that we built on such steps called 22 of 50 published cases of selective deposition rightly (44%), where always saying “no selectivity” gets 25. What follows comes from the same states as the rates above. The precursor's uptake is how often an empty site gains it for at least a second. Where the bound molecule stays that long, every collision is assumed to count, less any that a calculated saddle before that state turns back. Otherwise it's the collisions times the chance of its likeliest reaction that leaves its central atom there. It has a range where a product can fall back or carry that atom off, or where the whole molecule, if it ignored its neighbours, would fill most sites but leaves within a second, as the further step that uses that state up takes a second or no time. Where r²SCAN+rVV10 has a by-product leave within that second, its calculated exit is the further step, and gives no range. By our own criterion the inhibitor stays where a lone molecule takes the layer's form within 100 s at 100 Pa, and then can't return to the gas within a second. A form that loses an H to a metal, or an acidic one to a bare metallic nitride's N or a metal's adsorbed O (whose hop to the metal is assumed), stays instead unless it's over 0.2 eV uphill in free energy, with that H adsorbed or gone as H₂ at 0.1 Pa, and always where we lack the H's energy. The layer is then taken to be complete, unless heat removes one of its molecules, or takes one over the top of a scission on a metal (other than a β hydrogen's), within a second, which may only thin it, and the precursor then has no rate. Nor has it where a form that wouldn't last crosses such a top, or loses one of two fragments other than H, sooner than it returns to the gas. Otherwise, where no form stays the surface is taken to be clean, though a few molecules may still break there, and where only another form does, whose layer wasn't calculated, the precursor has no rate. A layer is full by our own cut-off on what a further molecule gains, and a missing molecule's site is as it was before the inhibitor came. Further bonds, cross-links and reactions of a molecule's leftover ligands are left out, and only a few sorts of loss were searched. A form that has given off a by-product is assumed not to return, though on a hydroxylated oxide it might, by taking a neighbouring OH's proton.", "the_inhibitor's_fate": {"Ru(0001)": {"note": "These leave out a possible way of decomposing, which wasn't searched.", "r²SCAN+rVV10": ["stays", "thins or decomposes", "thins or decomposes"], "rev-vdW-DF2": ["stays but may not fill its layer", "thins or decomposes", "thins or decomposes"], "optB88-vdW": ["stays", "thins or decomposes", "thins or decomposes"]}, "Si₃N₄": {"r²SCAN+rVV10": ["stays", "stays", "stays"], "rev-vdW-DF2": ["stays", "stays", "stays"], "optB88-vdW": ["stays", "stays", "stays"], "HSE06-D3(BJ)": ["stays", "stays", "stays"], "ωB97M-V": ["stays", "stays", "stays"]}}, "log10_of_the_precursor's_uptake_on_Ru(0001)_over_that_on_Si₃N₄": {"without the inhibitor": {"r²SCAN+rVV10": [24.2, 20.6, 18.1], "rev-vdW-DF2": [24.3, 20.7, 18.2], "optB88-vdW": [20.4, 17.5, 15.5], "spread": [3.9, 3.2, 2.7]}}, "at_250_C": {"the inhibitor": "By r²SCAN+rVV10, on Ru(0001) the inhibitor thins or decomposes, and on Si₃N₄ it stays. On Ru(0001) heat breaks up a better-held molecule of the layer in very roughly 10^0 s (C₂F₃O₂* → C₂F₃O* + O*, +0.9 eV), though its fragments may rejoin. What that leaves can differ from the calculated gap. On Si₃N₄ one more molecule would still lower the free energy, by about 0.4 eV, so a real layer may be denser, and may block better.", "without the inhibitor": "By r²SCAN+rVV10, on Ru(0001) the precursor binds by 3.2 eV and stays, and is assumed to be taken up at every collision, which is an upper limit, as any barrier on its way in is left out. On Ru(0001) its bound state already has a bond far longer than in the gas, and so is partly reacted. On Si₃N₄ the precursor is taken up by reacting (N–H* + Ru(EtCp)₂ → N–Ru(EtCp)* + EtCpH), at under 10^-10 s⁻¹. On Si₃N₄ part of that reaction's way has no calculated top, so the rate may be too high. On Si₃N₄ that reaction may have an easier way than the one that is given, so the rate may be too low. Its calculated uptake is at least tenfold faster on Ru(0001) by all 3 methods."}}, "run_times": {"about": "Measured hours of all the calculations that this pair draws on, most of which other records share. A card is a GPU.", "programs": ["dft", "dft", "PET-MAD-S 1.6.0", "dft-python", "simple-dftd3 1.7"], "r²SCAN+rVV10": {"core_hours": 2163.9, "card_hours": 0.31}, "rev-vdW-DF2": {"core_hours": 284.28}, "optB88-vdW": {"core_hours": 295.23}, "HSE06-D3(BJ)": {"core_hours": 26.37, "card_hours": 0.16}, "ωB97M-V": {"core_hours": 141.7, "card_hours": 0.29}, "searches, and other runs": {"core_hours": 820.58, "card_hours": 0.28}}}